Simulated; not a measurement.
{"material": "KNbO₃/BaZr₀.₂₅Ge₀.₇₅O₃ on KNbO₃(001)", "family": "junctions of perovskite oxides", "design": {"substrate": "KNbO3", "face": "001", "first": "KNbO3", "second": "BaZr0.25Ge0.75O3"}, "junction": "KNbO₃/BaZr₀.₂₅Ge₀.₇₅O₃ on KNbO₃(001)", "structure": "perovskite", "substrate": "KNbO₃", "face": "(001)", "method": {"program": "dft", "version": "0.2.0 for most permittivities and relaxations of superlattices", "settings": "PAW at 520 eV. Each layer is relaxed in r²SCAN as a strained bulk crystal. Its band edges are those of a dielectric-dependent hybrid, which is PBE0 with its share of exact exchange set once to the inverse of the layer's electronic permittivity in r²SCAN. r²SCAN adds the shifts from a finer k-mesh and from spin–orbit coupling. The potentials at the atoms of an r²SCAN superlattice line up the two layers, whose middles are held while the interfaces relax, and the barriers are the mean of its two interfaces'."}, "check_against_measurements": {"summary": "The barrier for holes was compared with five measured junctions (Schafranek et al., 2011; Treske et al., 2015; Baniecki et al., 2017; Kim et al., 2019; Hoffmann et al., 2026), which are too few for a verdict. Two of the five are photoemission values that their authors think 0.3 and 0.4 eV too small, and two more junctions were left out since laboratories disagree. Its mean error was 0.58 eV in a value, more than the measured values' mean size of 0.34 eV, and 0.43 eV in a change between two junctions, which beats predicting no change (0.73 eV) only through one of the five. Two barriers calculated as 1.1 eV were measured as 0.16 and 0.30 eV, and one calculated as −0.54 eV as 0.15 eV. HSE06, which hadn't been chosen beforehand, did better on the same five, with 0.37 eV in a value and 0.16 eV in a change. The barrier for electrons did worse than predicting no change, with a mean error of 1.2 eV on six junctions, whose values were derived from valence offsets and gaps, or from tunnelling fits that their authors call underestimates (Kim et al., 2017 and 2019; Cho et al., 2021). Alloys and the gaps are unchecked.", "properties": {"barrier for holes": {"bar": "missed, with too few cases, an error in a change of 0.43 eV, against a bar of 0.35 and 0.73 for predicting no change, and an error in a value of 0.58 eV, against a bar of 0.17", "least_change_taken_as_resolved": "0.75 eV"}}, "failed": {"barrier for electrons": "an error in a change of 0.83 eV, against a bar of 0.13 and 0.27 for predicting no change"}}, "warnings": "An alloy is one small ordered cell, the interfaces are undoped, and the atoms don't vibrate. Whether a layer could be grown, or would relax its strain, separate or take another structure, is untested. Each bulk layer keeps a centre of inversion, so a ferroelectric is calculated unpolarised. The superlattice's free planes can polarise. In five junctions with a titanate, barring their moves in the plane changed the r²SCAN line-up by up to 0.05 eV. Relaxed in the DFT code's r²SCAN, eleven alloys' lattice constants lay from 0.1% below to 0.8% above the interpolated ones, so an alloy's strains can be out by that much. Two B cations in equal amounts are in rock-salt order, whose gap may be far from a random alloy's. The layers share an AO plane at one interface and a BO₂ plane at the other, and the barriers are the mean of the two. Those planes leave no charge even where the cations' valences differ, so any electron gas is left out.", "definitions": "The barrier for electrons is the second layer's conduction edge less the first's, and that for holes is the first's valence edge less the second's. Of the four methods, the last is the result, and the only one that the check against measurements speaks of. The substrate only sets the lattice in the plane. Strain is positive under tension, against a lattice that in an alloy is interpolated linearly between calculated ones.", "barriers_from_the_first_layer_into_the_second_eV": {"r²SCAN": {"electrons": 0.897, "holes": -0.514}, "HSE06": {"electrons": 0.923, "holes": -0.387}, "dielectric-dependent hybrid": {"electrons": 0.982, "holes": -0.166}, "that hybrid with spin–orbit coupling": {"electrons": 1.022, "holes": -0.162}}, "calculated_alignment": "staggered (type II)", "layers": [{"material": "KNbO₃", "is_an_ordered_model_of_an_alloy": false, "strains_along_the_cell_vectors_in_the_plane_percent": [0.0, 0.0], "principal_strains_in_the_plane_percent": [0.0, 0.0], "strain_along_the_growth_percent": 0.0, "mean_bonds_A": {"Nb–O": 1.998}, "mean_B_O_B_angles_degrees": {"in the plane": 180.0, "across the plane": 180.0}, "electronic_permittivity_r2scan": 5.73, "share_of_exact_exchange": 0.174, "orbitals_of_the_edges_r2scan": {"valence": {"O 2p": 1.0}, "conduction": {"Nb 4d": 1.0}}, "gap_eV": {"r²SCAN": 1.947, "HSE06": 2.828, "dielectric-dependent hybrid": 2.934, "that hybrid with spin–orbit coupling": 2.889}, "structure_before_relaxing_A": {"symbols": ["O", "O", "O", "O", "O", "O", "O", "O", "O", "O", "O", "O", "Nb", "Nb", "Nb", "Nb", "K", "K", "K", "K"], "cell": [[5.652, 0.0, 0.0], [0.0, 5.652, 0.0], [0.0, 0.0, 7.992]], "positions": [[1.2717, 1.5543, -0.199828], [4.0977, 1.2717, 0.199828], [1.5543, 4.3803, -0.199828], [4.3803, 4.0977, 0.199828], [0.28256, 0.0, 1.998], [2.54344, 2.826, 1.998], [1.2717, 1.5543, 4.195828], [4.0977, 1.2717, 3.796172], [1.5543, 4.3803, 4.195828], [4.3803, 4.0977, 3.796172], [-0.28256, 0.0, 5.994], [3.10856, 2.826, 5.994], [0.0, 0.0, 0.0], [2.826, 2.826, 0.0], [0.0, 0.0, 3.996], [2.826, 2.826, 3.996], [2.826, 0.0, 1.998], [0.0, 2.826, 1.998], [2.826, 0.0, 5.994], [0.0, 2.826, 5.994]]}, "structure_after_relaxing_A": {"symbols": ["O", "O", "O", "O", "O", "O", "O", "O", "O", "O", "O", "O", "Nb", "Nb", "Nb", "Nb", "K", "K", "K", "K"], "cell": [[5.652, 0.0, 0.0], [0.0, 5.652, 0.0], [0.0, 0.0, 7.992261]], "positions": [[1.413109, 1.412932, 7.992041], [4.239109, 1.413068, 0.00022], [1.412891, 4.238932, 7.992041], [4.238891, 4.239068, 0.00022], [-0.000508, -0.000347, 1.998065], [2.826508, 2.825653, 1.998065], [1.413109, 1.412932, 3.99635], [4.239109, 1.413068, 3.99591], [1.412891, 4.238932, 3.99635], [4.238891, 4.239068, 3.99591], [5.652508, 0.000347, 5.994196], [2.825492, 2.826347, 5.994196], [0.0, -0.0, 0.0], [2.826, 2.826, 0.0], [0.0, -0.0, 3.99613], [2.826, 2.826, 3.99613], [2.825328, -0.000307, 1.998065], [0.000672, 2.825693, 1.998065], [2.826672, 0.000307, 5.994196], [-0.000672, 2.826307, 5.994196]]}}, {"material": "BaZr₀.₂₅Ge₀.₇₅O₃", "is_an_ordered_model_of_an_alloy": true, "strains_along_the_cell_vectors_in_the_plane_percent": [0.18, 0.18], "principal_strains_in_the_plane_percent": [0.18, 0.18], "strain_along_the_growth_percent": -0.18, "mean_bonds_A": {"Zr–O": 2.102, "Ge–O": 1.961}, "mean_B_O_B_angles_degrees": {"in the plane": 180.0, "across the plane": 180.0}, "electronic_permittivity_r2scan": 4.66, "share_of_exact_exchange": 0.215, "orbitals_of_the_edges_r2scan": {"valence": {"O 2p": 1.0}, "conduction": {"O 2s": 0.167, "O 2p": 0.265, "Zr 5s": 0.033, "Zr 4d": 0.008, "Ge 4s": 0.501, "Ba 5s": 0.005, "Ba 6s": 0.018}}, "gap_eV": {"r²SCAN": 2.33, "HSE06": 3.365, "dielectric-dependent hybrid": 3.75, "that hybrid with spin–orbit coupling": 3.749}, "structure_before_relaxing_A": {"symbols": ["O", "O", "O", "O", "O", "O", "O", "O", "O", "O", "O", "O", "Zr", "Ge", "Ge", "Ge", "Ba", "Ba", "Ba", "Ba"], "cell": [[5.652, 0.0, 0.0], [0.0, 5.652, 0.0], [0.0, 0.0, 7.971526]], "positions": [[1.2717, 1.5543, -0.199263], [4.0977, 1.2717, 0.199263], [1.5543, 4.3803, -0.199263], [4.3803, 4.0977, 0.199263], [0.282636, 0.0, 1.992881], [2.543364, 2.826, 1.992881], [1.2717, 1.5543, 4.185026], [4.0977, 1.2717, 3.7865], [1.5543, 4.3803, 4.185026], [4.3803, 4.0977, 3.7865], [-0.282636, 0.0, 5.978644], [3.108636, 2.826, 5.978644], [0.0, 0.0, 0.0], [2.826, 2.826, 0.0], [0.0, 0.0, 3.985763], [2.826, 2.826, 3.985763], [2.826, 0.0, 1.992881], [0.0, 2.826, 1.992881], [2.826, 0.0, 5.978644], [0.0, 2.826, 5.978644]]}, "structure_after_relaxing_A": {"symbols": ["O", "O", "O", "O", "O", "O", "O", "O", "O", "O", "O", "O", "Zr", "Ge", "Ge", "Ge", "Ba", "Ba", "Ba", "Ba"], "cell": [[5.652, 0.0, 0.0], [0.0, 5.652, 0.0], [0.000114, -5.6e-05, 7.965391]], "positions": [[1.487813, 1.487682, 7.965418], [4.164257, 1.487716, -2.3e-05], [1.487857, 4.164227, 7.965413], [4.164301, 4.164261, -2.7e-05], [1.6e-05, -0.0, 2.098818], [2.826094, 2.825929, 2.081441], [1.406261, 1.406147, 3.982673], [4.245896, 1.406092, 3.982736], [1.406218, 4.245852, 3.982654], [4.245854, 4.245797, 3.982718], [5.652098, -5.6e-05, 5.866573], [2.82602, 2.826015, 5.883949], [-0.0, 0.0, 0.0], [2.826, 2.826, 0.0], [5.7e-05, -2.8e-05, 3.982695], [2.826057, 2.825972, 3.982695], [2.82604, -5.4e-05, 2.066367], [2.2e-05, 2.825984, 2.066418], [2.826075, -2e-06, 5.899024], [9.3e-05, 2.82596, 5.898973]]}}], "superlattice": {"thicknesses_A": {"BaZr₀.₂₅Ge₀.₇₅O₃": 21.9, "KNbO₃": 26.0}, "atoms_held": [1, 3, 6, 8, 11, 14, 17, 20, 23, 26, 29, 31, 34, 36, 39, 42, 45, 48, 51, 53, 56, 59, 63, 66, 70, 73, 76, 79, 82, 85, 89, 92, 95, 98, 102, 105, 108, 111, 115, 118], "structure_before_relaxing_A": {"symbols": ["O", "O", "O", "O", "O", "O", "O", "O", "O", "O", "O", "O", "O", "O", "O", "O", "O", "O", "O", "O", "O", "O", "O", "O", "O", "O", "O", "O", "O", "O", "O", "O", "O", "Zr", "Zr", "Zr", "Ge", "Ge", "Ge", "Ge", "Ge", "Ge", "Ge", "Ge", "Ba", "Ba", "Ba", "Ba", "Ba", "Ba", "Ba", "Ba", "Ba", "Ba", "Ba", "O", "O", "O", "O", "O", "O", "O", "O", "O", "O", "O", "O", "O", "O", "O", "O", "O", "O", "O", "O", "O", "O", "O", "O", "O", "O", "O", "O", "O", "O", "O", "O", "O", "O", "O", "O", "O", "O", "O", "Nb", "Nb", "Nb", "Nb", "Nb", "Nb", "Nb", "Nb", "Nb", "Nb", "Nb", "Nb", "Nb", "K", "K", "K", "K", "K", "K", "K", "K", "K", "K", "K", "K", "K"], "cell": [[5.652, 0.0, 0.0], [0.0, 5.652, 0.0], [0.000314, -0.000154, 47.879674]], "positions": [[1.487699, 1.487738, 2.7e-05], [1.487813, 1.487682, 7.965418], [1.487927, 1.487626, 15.930809], [4.164371, 1.48766, 7.965368], [4.164485, 1.487604, 15.930759], [1.487743, 4.164283, 2.2e-05], [1.487857, 4.164227, 7.965413], [1.487971, 4.164171, 15.930804], [4.164415, 4.164205, 7.965364], [4.164529, 4.164149, 15.930755], [1.6e-05, 0.0, 2.098818], [0.00013, 5.651944, 10.064209], [0.000244, 5.651888, 18.0296], [2.826094, 2.825929, 2.081441], [2.826208, 2.825873, 10.046832], [2.826322, 2.825817, 18.012223], [1.406261, 1.406147, 3.982673], [1.406375, 1.406091, 11.948064], [1.406489, 1.406035, 19.913455], [4.245896, 1.406092, 3.982736], [4.24601, 1.406036, 11.948127], [4.246124, 1.40598, 19.913518], [1.406218, 4.245852, 3.982654], [1.406332, 4.245796, 11.948045], [1.406446, 4.24574, 19.913436], [4.245854, 4.245797, 3.982718], [4.245968, 4.245741, 11.948109], [4.246082, 4.245685, 19.9135], [9.8e-05, 5.651944, 5.866573], [0.000212, 5.651888, 13.831964], [2.82602, 2.826015, 5.883949], [2.826134, 2.825959, 13.84934], [2.826248, 2.825903, 21.814731], [-0.0, 0.0, 0.0], [0.000114, 5.651944, 7.965391], [0.000228, 5.651888, 15.930782], [2.826114, 2.825944, 7.965391], [2.826228, 2.825888, 15.930782], [5.7e-05, 5.651972, 3.982695], [0.000171, 5.651916, 11.948086], [0.000285, 5.65186, 19.913477], [2.826057, 2.825972, 3.982695], [2.826171, 2.825916, 11.948086], [2.826285, 2.82586, 19.913477], [2.82604, 5.651946, 2.066367], [2.826154, 5.65189, 10.031758], [2.826268, 5.651834, 17.997149], [2.2e-05, 2.825984, 2.066418], [0.000136, 2.825928, 10.031809], [0.00025, 2.825872, 17.9972], [2.826075, -2e-06, 5.899024], [2.826189, 5.651942, 13.864415], [9.3e-05, 2.82596, 5.898973], [0.000207, 2.825904, 13.864364], [0.000321, 2.825848, 21.829755], [1.413422, 1.412778, 23.902671], [1.413422, 1.412778, 31.894932], [1.413422, 1.412778, 39.887193], [4.239422, 1.412914, 23.903111], [4.239422, 1.412914, 31.895372], [4.239422, 1.412914, 39.887633], [4.239109, 1.413068, 0.00022], [1.413204, 4.238778, 23.902671], [1.413204, 4.238778, 31.894932], [1.413205, 4.238778, 39.887193], [4.239204, 4.238914, 23.903111], [4.239204, 4.238914, 31.895372], [4.239204, 4.238914, 39.887633], [4.238891, 4.239068, 0.00022], [5.651806, 5.651499, 25.900956], [5.651806, 5.651499, 33.893217], [5.651806, 5.651499, 41.885478], [2.826822, 2.825499, 25.900956], [2.826822, 2.825499, 33.893217], [2.826822, 2.825499, 41.885478], [1.413423, 1.412778, 27.899241], [1.413423, 1.412778, 35.891502], [1.413423, 1.412778, 43.883763], [4.239422, 1.412914, 27.898801], [4.239422, 1.412914, 35.891062], [4.239422, 1.412914, 43.883323], [1.413204, 4.238778, 27.899241], [1.413204, 4.238778, 35.891502], [1.413205, 4.238778, 43.883763], [4.239204, 4.238914, 27.898801], [4.239204, 4.238914, 35.891062], [4.239204, 4.238914, 43.883323], [0.000822, 0.000193, 21.904826], [0.000822, 0.000193, 29.897087], [0.000822, 0.000193, 37.889348], [0.000822, 0.000193, 45.881609], [2.825806, 2.826193, 29.897087], [2.825806, 2.826193, 37.889348], [2.825806, 2.826193, 45.881609], [0.000313, 5.651846, 23.902891], [0.000313, 5.651846, 31.895152], [0.000313, 5.651846, 39.887413], [2.826314, 2.825846, 23.902891], [2.826314, 2.825846, 31.895152], [2.826314, 2.825846, 39.887413], [2.826, 2.826, 0.0], [0.000313, 5.651846, 27.899021], [0.000313, 5.651846, 35.891282], [0.000313, 5.651846, 43.883543], [2.826314, 2.825846, 27.899021], [2.826314, 2.825846, 35.891282], [2.826314, 2.825846, 43.883543], [2.825642, 5.651539, 25.900956], [2.825642, 5.651539, 33.893217], [2.825642, 5.651539, 41.885478], [0.000985, 2.825539, 25.900956], [0.000985, 2.825539, 33.893217], [0.000985, 2.825539, 41.885478], [2.826986, 0.000153, 21.904826], [2.826986, 0.000153, 29.897087], [2.826986, 0.000153, 37.889348], [2.826986, 0.000153, 45.881609], [5.651642, 2.826153, 29.897087], [5.651642, 2.826153, 37.889348], [5.651642, 2.826153, 45.881609]]}, "structure_after_relaxing_A": {"symbols": ["O", "O", "O", "O", "O", "O", "O", "O", "O", "O", "O", "O", "O", "O", "O", "O", "O", "O", "O", "O", "O", "O", "O", "O", "O", "O", "O", "O", "O", "O", "O", "O", "O", "Zr", "Zr", "Zr", "Ge", "Ge", "Ge", "Ge", "Ge", "Ge", "Ge", "Ge", "Ba", "Ba", "Ba", "Ba", "Ba", "Ba", "Ba", "Ba", "Ba", "Ba", "Ba", "O", "O", "O", "O", "O", "O", "O", "O", "O", "O", "O", "O", "O", "O", "O", "O", "O", "O", "O", "O", "O", "O", "O", "O", "O", "O", "O", "O", "O", "O", "O", "O", "O", "O", "O", "O", "O", "O", "O", "Nb", "Nb", "Nb", "Nb", "Nb", "Nb", "Nb", "Nb", "Nb", "Nb", "Nb", "Nb", "Nb", "K", "K", "K", "K", "K", "K", "K", "K", "K", "K", "K", "K", "K"], "cell": [[5.652, 0.0, 0.0], [0.0, 5.652, 0.0], [0.000314, -0.000154, 47.879674]], "positions": [[1.449188, 1.451597, 0.081311], [1.487813, 1.487682, 7.965418], [1.490262, 1.487466, 15.941449], [4.164371, 1.48766, 7.965368], [4.164918, 1.487612, 15.940787], [1.449232, 4.200423, 0.081306], [1.487857, 4.164227, 7.965413], [1.490306, 4.164331, 15.941444], [4.164415, 4.164205, 7.965364], [4.164962, 4.164141, 15.940783], [-0.001342, -0.0, 2.149029], [0.00013, 5.651944, 10.064209], [0.001908, 5.651888, 18.059916], [2.825397, 2.825929, 2.140855], [2.826208, 2.825873, 10.046832], [2.83003, 2.825817, 18.035325], [1.409379, 1.41032, 4.019137], [1.406375, 1.406091, 11.948064], [1.402147, 1.420805, 19.946996], [4.241006, 1.410039, 4.019377], [4.24601, 1.406036, 11.948127], [4.259454, 1.423267, 19.947875], [1.409336, 4.241679, 4.019118], [1.406332, 4.245796, 11.948045], [1.402104, 4.23097, 19.946977], [4.240964, 4.24185, 4.019359], [4.245968, 4.245741, 11.948109], [4.259412, 4.228398, 19.947857], [-0.000397, 5.651944, 5.880083], [0.000212, 5.651888, 13.831964], [2.825489, 2.826015, 5.918606], [2.826134, 2.825959, 13.84934], [2.824753, 2.825903, 21.880122], [-0.004682, -0.0, 0.003573], [0.000114, 5.651944, 7.965391], [0.000475, 5.651888, 15.947593], [2.826114, 2.825944, 7.965391], [2.827031, 2.825888, 15.928408], [-0.000878, 5.651972, 4.008061], [0.000171, 5.651916, 11.948086], [0.000958, 5.65186, 19.959369], [2.825148, 2.825972, 4.027569], [2.826171, 2.825916, 11.948086], [2.830636, 2.82586, 19.917182], [2.824345, 5.651946, 2.12562], [2.826154, 5.65189, 10.031758], [2.82669, 5.651834, 18.056208], [-0.001931, 2.825984, 2.125466], [0.000136, 2.825928, 10.031809], [0.002228, 2.825872, 18.007926], [2.825679, -2e-06, 5.924812], [2.826189, 5.651942, 13.864415], [-0.000374, 2.82596, 5.924786], [0.000207, 2.825904, 13.864364], [0.019133, 2.825848, 21.783873], [1.366748, 1.426228, 23.883416], [1.413422, 1.412778, 31.894932], [1.379411, 1.417287, 39.8779], [4.20909, 1.41789, 23.881015], [4.239422, 1.412914, 31.895372], [4.199341, 1.414386, 39.878983], [4.199197, 1.450726, 0.07847], [1.36653, 4.225328, 23.883416], [1.413204, 4.238778, 31.894932], [1.379194, 4.234269, 39.8779], [4.208872, 4.233938, 23.881015], [4.239204, 4.238914, 31.895372], [4.199123, 4.237442, 39.878983], [4.198979, 4.20141, 0.07847], [5.656201, 5.651499, 25.874875], [5.651806, 5.651499, 33.893217], [5.651777, 5.651499, 41.856091], [2.828783, 2.825499, 25.88034], [2.826822, 2.825499, 33.893217], [2.821405, 2.825499, 41.875784], [1.451511, 1.412079, 27.884597], [1.413423, 1.412778, 35.891502], [1.447092, 1.417088, 43.858026], [4.278663, 1.411674, 27.884738], [4.239422, 1.412914, 35.891062], [4.26358, 1.417757, 43.858941], [1.451292, 4.239477, 27.884597], [1.413204, 4.238778, 35.891502], [1.446874, 4.234468, 43.858026], [4.278445, 4.240154, 27.884738], [4.239204, 4.238914, 35.891062], [4.263362, 4.234071, 43.858941], [-0.001514, 0.000193, 21.888899], [0.012473, 0.000193, 29.889628], [0.000822, 0.000193, 37.889348], [0.022068, 0.000193, 45.806361], [2.838607, 2.826193, 29.892013], [2.825806, 2.826193, 37.889348], [2.83161, 2.826193, 45.88513], [0.08624, 5.651846, 23.876281], [0.000313, 5.651846, 31.895152], [0.116835, 5.651846, 39.894064], [2.910455, 2.825846, 23.856505], [2.826314, 2.825846, 31.895152], [2.938429, 2.825846, 39.861901], [2.821173, 2.826, -0.061483], [-0.11642, 5.651846, 27.888431], [0.000313, 5.651846, 35.891282], [-0.127042, 5.651846, 43.884712], [2.708473, 2.825846, 27.876075], [2.826314, 2.825846, 35.891282], [2.70472, 2.825846, 43.825887], [2.820152, 5.651539, 25.877491], [2.825642, 5.651539, 33.893217], [2.825167, 5.651539, 41.86758], [-0.010874, 2.825539, 25.89414], [0.000985, 2.825539, 33.893217], [-0.006755, 2.825539, 41.866798], [2.843359, 0.000153, 21.798697], [2.799744, 0.000153, 29.899103], [2.826986, 0.000153, 37.889348], [2.791246, 0.000153, 45.865493], [5.626064, 2.826153, 29.900181], [5.651642, 2.826153, 37.889348], [5.621849, 2.826153, 45.864024]]}}, "run_times": ["r²SCAN relaxation of a strained layer in the DFT code, 4 runs (20 atoms): 16 to 100 s each on 16 vCPUs (AMD EPYC, Intel Xeon).", "r²SCAN bands and permittivity of a strained layer in the DFT code (20 atoms): 78 s on 16 vCPUs (Intel Xeon).", "r²SCAN, HSE06, dielectric-dependent hybrid and spin–orbit levels of a strained layer in the DFT code, 2 runs (20 atoms): 92 to 377 s each on 16 vCPUs (AMD EPYC, Intel Xeon).", "r²SCAN bands and permittivity of a strained layer in the DFT code (20 atoms): 757 s on 16 vCPUs (Intel Xeon).", "r²SCAN relaxation of the superlattice (120 atoms): 384 s on 16 vCPUs (Intel Xeon)."]}